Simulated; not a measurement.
{"formula": "MnRh2Pt", "space_group": "I-4m2", "property": "plasma frequency and Fermi velocity", "method": {"name": "r²SCAN", "program": "The DFT code and BoltzTraP2 26.3.1", "known_error": "In our tests on 28 metals, its plasma frequencies missed the measured ones by 13% in the median and were mostly too high, most of all in the magnets Fe and FeSn, at 1.7 and 2.6 times the measured."}, "notes": ["BoltzTraP2 interpolated the bands from 1092 irreducible k-points. The sums over the Fermi surface are at 300 K, without spin–orbit coupling. The plasma frequency is Drude's, unscreened. All electrons are taken to have one mean free path λ, which isn't calculated. Correlations that make electrons heavier are left out.", "These are the figures of the magnetic order that is given, and can change much with that order.", "The remaining notes are on the crystal's structure and ground state.", "r²SCAN can give a metal moments that are too large, or that the real one lacks, and can choose the wrong order."], "structure": {"cell": {"a": 3.838, "c": 7.706}, "sites": [["Mn", "2a", 0, 0, 0], ["Rh", "2b", 0, 0, 0.5], ["Rh", "2c", 0, 0.5, 0.25], ["Pt", "2d", 0, 0.5, 0.75]], "relaxed_in": "r²SCAN", "starting_structure": "a calculated one from the Alexandria database"}, "values": {"plasma_frequency_eV": 4.24, "rms_fermi_velocity_1e5_m_per_s": 3.56, "resistivity_times_mean_free_path_1e-16_ohm_m2": 11.3, "lowest_plasma_frequency_eV": 3.11, "highest_plasma_frequency_eV": 4.7, "resistivity_times_mean_free_path_along_best_axis_1e-16_ohm_m2": 9.76, "resistivity_times_mean_free_path_along_worst_axis_1e-16_ohm_m2": 16.3}, "ground_state": {"method": "r²SCAN", "program": "dft", "energy_above_hull_meV_per_atom": 50, "magnetic_order": "antiferromagnetic"}, "notes_on_the_results": {"notes": ["The plasma frequency is 4.70 eV in the ab plane and 3.11 along c, with a root mean square of 4.24. On their own k-mesh, these sums have 0.77 states per eV and atom at the Fermi level.", "The resistivity times λ is 9.76 × 10⁻¹⁶ Ω m² in the ab plane and 16.3 along c, with a harmonic mean of 11.3."]}, "run_times": {"this_property": ["r²SCAN single point with band energies, 8 runs (8 atoms, 810 k-points, spin-polarised): from 17 s (bands at 75 k-points) to 76 s (bands at 546 k-points) on 16 vCPUs (Intel Xeon), summing to 6.8 min.", "BoltzTraP2, band interpolation and Boltzmann transport, 4 runs (8 atoms, 20 bands): from 7 s (75 irreducible k-points) to 20 s (1,092 irreducible k-points) on 4 vCPUs (Intel Xeon), summing to 46 s.", "Together these used 1.9 vCPU-hours."]}}